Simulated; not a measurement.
{"formula": "Rh2SnS3", "space_group": "P-3m1", "property": "band gap", "method": {"name": "HSE06, without phonons or spin–orbit coupling, but for the values that name the coupling", "program": "dft", "known_error": "In our tests HSE06 closed several narrow gaps, of up to 0.3 eV, and an optical one of 0.75 eV. A zero can also be false where the real crystal has a lower symmetry."}, "notes": ["The calculation keeps the crystal's symmetry, so it could miss a gap that needs orbitals or charges to order, or atoms to pair."], "structure": {"cell": {"a": 7.034, "c": 5.016}, "sites": [["Rh", "1a", 0, 0, 0], ["Rh", "3e", 0.5, 0, 0], ["Sn", "2d", "1/3", "2/3", 0.3613], ["S", "6i", 0.1727, 0.8273, 0.7574]], "relaxed_in": "r²SCAN", "starting_structure": "a calculated one from the Alexandria database"}, "values": {"band_gap_eV": 0.0, "band_gap_with_spin_orbit_eV": 0.0}, "ground_state": {"method": "r²SCAN", "program": "dft", "energy_above_hull_meV_per_atom": 101, "band_gap_eV": 0.0, "band_gap_with_spin_orbit_eV": 0.0, "magnetic_order": "none"}, "notes_on_the_results": {"notes": ["The valence and conduction bands overlap, by at least 0.44 eV.", "When HSE06 is made self-consistent with spin–orbit coupling, any gap is still under 0.05 eV."]}, "run_times": {"this_property": ["HSE06 single point with band energies (12 atoms, 72 k-points, bands at 6 k-points): 36 s on 16 vCPUs (Intel Xeon).", "HSE06 single point (12 atoms, 72 k-points): 23 s on 16 vCPUs (Intel Xeon).", "HSE06+SOC single point with band energies (12 atoms, 72 k-points, bands at 2 k-points): 2.7 min on 32 vCPUs (Intel Xeon).", "Together these used 1.7 vCPU-hours."]}}